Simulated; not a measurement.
{"formula": "Mg2V2O7", "space_group": "C2/m", "property": "infrared spectrum", "method": {"name": "r²SCAN, from the harmonic vibrations at Γ and the Born charges", "program": "dft", "known_error": "In our tests of r²SCAN on 200 measured infrared and Raman lines of 41 crystals, half of the frequencies were within 1.6% and nine in ten within 7%, soft ones worst, but no intensity was compared with a measurement."}, "notes": ["By symmetry, the optical modes are 8Ag + 7Bg, seen in Raman spectra alone; and 6Au + 9Bu, seen in infrared spectra alone.", "Only a few kinds of bond are examined in naming a mode's motion, so it may also stretch others.", "The lines are at their harmonic, transverse frequencies. Stability away from Γ wasn't calculated. Intensities are areas, averaged over directions and for a mole of the formula as it's written. A relative one has the largest as 100, and is null where symmetry forbids the line. Brackets give the direction of the field that is absorbed. Only the main shares of the kinetic energy are given.", "The remaining notes are on the crystal's structure and ground state.", "In our tests on thirteen oxides of pentavalent V, the gap in r²SCAN was from 13% narrower than the measured one to 30% wider, and more often wider."], "caution": "Some of these results are doubtful; see the notes after them.", "values": {"infrared_active_lines": 15, "strongest_line_cm-1": 644, "its_intensity_km_per_mol": 2964, "total_intensity_km_per_mol": 13729, "highest_polar_longitudinal_frequency_cm-1": 1032, "lines": [{"frequency_cm-1": 74, "symmetry": "Bu (⊥ b)", "relative_intensity": 41, "raman_active": false, "kinetic_energy": "O 65%, V 32%", "motion": "bends V₂O₇ groups"}, {"frequency_cm-1": 113, "symmetry": "Au (∥ b)", "relative_intensity": 2, "raman_active": false, "kinetic_energy": "O 91%", "motion": "bends V₂O₇ groups"}, {"frequency_cm-1": 123, "symmetry": "Bg", "relative_intensity": null, "raman_active": true, "kinetic_energy": "O 76%, V 23%", "motion": "turns V₂O₇ groups"}, {"frequency_cm-1": 211, "symmetry": "Bu (⊥ b)", "relative_intensity": 6, "raman_active": false, "kinetic_energy": "O 64%, Mg 18%, V 17%", "motion": "bends V₂O₇ groups"}, {"frequency_cm-1": 211, "symmetry": "Au (∥ b)", "relative_intensity": 1, "raman_active": false, "kinetic_energy": "O 95%", "motion": "bends V₂O₇ groups"}, {"frequency_cm-1": 215, "symmetry": "Ag", "relative_intensity": null, "raman_active": true, "kinetic_energy": "O 56%, V 26%, Mg 19%", "motion": "turns V₂O₇ groups"}, {"frequency_cm-1": 231, "symmetry": "Bg", "relative_intensity": null, "raman_active": true, "kinetic_energy": "Mg 95%", "motion": "stretches Mg–O"}, {"frequency_cm-1": 240, "symmetry": "Bu (⊥ b)", "relative_intensity": 53, "raman_active": false, "kinetic_energy": "Mg 75%, O 23%", "motion": "stretches Mg–O"}, {"frequency_cm-1": 246, "symmetry": "Bg", "relative_intensity": null, "raman_active": true, "kinetic_energy": "Mg 59%, O 25%, V 16%"}, {"frequency_cm-1": 292, "symmetry": "Ag", "relative_intensity": null, "raman_active": true, "kinetic_energy": "O 87%", "motion": "bends V₂O₇ groups"}, {"frequency_cm-1": 301, "symmetry": "Bg", "relative_intensity": null, "raman_active": true, "kinetic_energy": "O 93%", "motion": "bends V₂O₇ groups"}, {"frequency_cm-1": 319, "symmetry": "Bu (⊥ b)", "relative_intensity": 2, "raman_active": false, "kinetic_energy": "O 88%", "motion": "bends V₂O₇ groups"}, {"frequency_cm-1": 325, "symmetry": "Ag", "relative_intensity": null, "raman_active": true, "kinetic_energy": "O 37%, Mg 37%, V 26%"}, {"frequency_cm-1": 344, "symmetry": "Au (∥ b)", "relative_intensity": 12, "raman_active": false, "kinetic_energy": "Mg 44%, O 38%, V 18%", "motion": "stretches Mg–O"}, {"frequency_cm-1": 359, "symmetry": "Bu (⊥ b)", "relative_intensity": 37, "raman_active": false, "kinetic_energy": "Mg 58%, O 32%", "motion": "stretches Mg–O"}, {"frequency_cm-1": 359, "symmetry": "Ag", "relative_intensity": null, "raman_active": true, "kinetic_energy": "O 54%, Mg 27%, V 20%"}, {"frequency_cm-1": 368, "symmetry": "Bg", "relative_intensity": null, "raman_active": true, "kinetic_energy": "O 43%, V 30%, Mg 27%", "motion": "bends V₂O₇ groups"}, {"frequency_cm-1": 371, "symmetry": "Au (∥ b)", "relative_intensity": 7, "raman_active": false, "kinetic_energy": "O 75%, Mg 25%", "motion": "bends V₂O₇ groups"}, {"frequency_cm-1": 405, "symmetry": "Ag", "relative_intensity": null, "raman_active": true, "kinetic_energy": "O 49%, V 34%, Mg 17%", "motion": "bends V₂O₇ groups"}, {"frequency_cm-1": 417, "symmetry": "Bu (⊥ b)", "relative_intensity": 10, "raman_active": false, "kinetic_energy": "O 91%", "motion": "bends V₂O₇ groups"}, {"frequency_cm-1": 420, "symmetry": "Bg", "relative_intensity": null, "raman_active": true, "kinetic_energy": "O 88%", "motion": "stretches Mg–O"}, {"frequency_cm-1": 490, "symmetry": "Au (∥ b)", "relative_intensity": 2, "raman_active": false, "kinetic_energy": "O 94%", "motion": "bends V₂O₇ groups"}, {"frequency_cm-1": 497, "symmetry": "Ag", "relative_intensity": null, "raman_active": true, "kinetic_energy": "O 52%, V 48%"}, {"frequency_cm-1": 644, "symmetry": "Bu (⊥ b)", "relative_intensity": 100, "raman_active": false, "kinetic_energy": "O 92%", "motion": "stretches V–O"}, {"frequency_cm-1": 802, "symmetry": "Bu (⊥ b)", "relative_intensity": 72, "raman_active": false, "kinetic_energy": "O 61%, V 38%", "motion": "stretches V–O antisymmetrically"}, {"frequency_cm-1": 805, "symmetry": "Au (∥ b)", "relative_intensity": 88, "raman_active": false, "kinetic_energy": "O 64%, V 35%", "motion": "stretches V–O antisymmetrically"}, {"frequency_cm-1": 806, "symmetry": "Ag", "relative_intensity": null, "raman_active": true, "kinetic_energy": "O 76%, V 24%", "motion": "stretches V–O"}, {"frequency_cm-1": 899, "symmetry": "Ag", "relative_intensity": null, "raman_active": true, "kinetic_energy": "O 90%", "motion": "stretches V–O"}, {"frequency_cm-1": 904, "symmetry": "Bg", "relative_intensity": null, "raman_active": true, "kinetic_energy": "O 70%, V 30%", "motion": "stretches V–O antisymmetrically"}, {"frequency_cm-1": 932, "symmetry": "Bu (⊥ b)", "relative_intensity": 30, "raman_active": false, "kinetic_energy": "O 99%", "motion": "stretches V–O"}]}, "structure": {"cell": {"a": 6.379, "b": 8.611, "c": 4.94, "beta": 102.49}, "sites": [["Mg", "4g", 0, 0.315, 0], ["V", "4i", 0.2449, 0, 0.3963], ["O", "2c", 0, 0, 0.5], ["O", "4i", 0.4184, 0, 0.7222], ["O", "8j", 0.2302, 0.165, 0.2063]], "relaxed_in": "r²SCAN", "starting_structure": "a calculated one from the Alexandria database"}, "ground_state": {"method": "r²SCAN", "program": "dft", "energy_above_hull_meV_per_atom": 14, "magnetic_order": "none"}, "notes_on_the_results": {"notes": ["The second strongest line, at 805 cm⁻¹, is 88% as strong as the strongest, so a small error could make them change places.", "The Born charges, as means over directions and each element's atoms, are 2.56 for Mg, 4.78 for V and −2.10 for O. A line's dipole needn't follow from the mean Born charges, since their principal values run from 3.60 to 6.82 for V and from −7.52 to −0.53 for O.", "The remaining notes are on the crystal's structure and ground state.", "The crystal lies 14 meV per atom above another structure of this formula, a measured one (COD 9009746) in space group P2_1/c."]}, "run_times": {"this_property": ["r²SCAN DFPT Γ-point phonons, permittivity and Born charges with their ground state (11 atoms, 80 k-points, further k-points of its own for the field's response): 19 s on 16 vCPUs (AMD EPYC).", "r²SCAN DFPT Γ-point phonons with their ground state (11 atoms, 288 k-points): 35 s on 16 vCPUs (AMD EPYC).", "Together these used 14 vCPU-minutes."]}}